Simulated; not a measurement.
{"what": "The passage of one Cs atom through monolayer 1H-WS₂ with O in place of one S of the upper face.", "series": ["Metals through monolayer 1H-WS₂ with O in place of one S of the upper face (the metal changes)", "Cs through openings in monolayer 1H-WS₂ (the opening changes)", "Cs through sheets with O in place of one chalcogen of the upper face (the sheet changes)"], "method": "Plane-wave PAW DFT in our DFT code, with a smooth cutoff about 540 eV, Gaussian smearing of 0.01 eV, a dipole correction and a search for lower electronic states at each minimum and top. Structures, and every value that names no other method, are from r²SCAN+rVV10 on Γ alone, at its own lattice constant. The values of HSE06+rVV10, rev-vdW-DF2, RPBE are single points at those structures, and not their own minima or saddles. HSE06's rVV10 has our DFT code's own fitted damping. RPBE has no dispersion. Each value under energies includes the change that r²SCAN+rVV10 gave on a Γ-centred 3×3 k-mesh. The periodic cell is neutral, with one guest, and the sheet free-standing, with no substrate, metal film or field. Energies are static, with no zero-point or thermal terms, and with collinear spin and no spin–orbit coupling.", "search": "The learned potential PET-MAD-S 1.6 proposed the structures: it dropped the atom on up to ten spots of each face (or of one, where they're alike) and put it at 16 random places in the sheet, all within 2.4 Å of the defect's middle, and relaxed 4 ways through, of which 2 had their minima relaxed in DFT. The minima and tops given here were then relaxed in r²SCAN+rVV10, with every atom free and the cell fixed, the tops by a climbing elastic band. The atom was also dropped into the widest channel in r²SCAN+rVV10 itself. The path is the lowest over all those hops, which may be joined through copies by symmetry. Hops that looked far lower than the highest weren't climbed. No path was tried on which the atom stays behind in place of one of the sheet's, so a lower route may exist.", "lab_check": "The barriers are unchecked, as we found no measured one for a metal's passage through a known opening. Against related measurements, mostly on supported sheets or bulk crystals, r²SCAN+rVV10 missed two of our marks. Taking a top under the free atom's energy plus 0.3 eV as passable, it gave 4 of 5 reported outcomes (3 of them inferred with DFT's help), but not the only one that was blocked, Au at bilayer silica. For K on graphene it gave a binding 46% (0.46 eV) stronger, and a height just over 7% lower, than those on graphite, against marks of 25% and 7%. It met our marks on 6 bond lengths in graphene's holes (1.2% off on average; 4 are EXAFS fits of N-doped carbon powders) and on adatoms' sites and magnetism (5 of 6 right, but not Co's site).", "known_errors": "The search can miss a lower path or minimum. A second one, with other random starts and twice the effort, moved 5 of 58 random cases' barriers by over 0.1 eV: one down by 0.4 eV (53%), and four up by 8 to 14%. Another learned potential led DFT to a barrier over 0.1 eV lower in 2 of 27 (by 4 to 5%), and to such a deeper minimum in 1 of 28 (by 7% of its binding). Cells about twice as large moved 10 barriers by 0.05 eV on average (1.5% of their mean, but 45% of the smallest), and their binding energies by up to 7%, though the cases that depend most on the k-mesh weren't among them. In 4 cases VASP, on the same structures, differed by up to 0.02 eV in the barrier (at most 8%) and up to 0.13 eV in the binding energy (29% of that one).", "definitions": "A minimum counts if the guest has pulled none of the sheet's atoms from its place and lies within 3.2 Å of the defect's axis, or else only where no other was found. A landing is the lowest such one that an atom dropped from that side relaxed into, which can lie within the sheet, or at which the proposed paths stopped at over 2.1 Å from the middle on that side, if the way from there has the same top. A barrier is the path's top over that landing, so it leaves out the energy to get away again afterwards. The binding energy is the free atom's and the empty sheet's, less that of the deepest minimum that counts, which needn't lie on the path. A height is over the sheet's middle plane, as that lies about the atom. The solid metal is bcc Cs.", "empty_sheet": {"cell": "W27S53O1", "unstrained_lattice_constant_A": 3.17, "faces_are_alike": false, "widest_straight_channel_radius_to_the_nuclei_A": 1.78, "cell_moment_muB": {"r²SCAN+rVV10": 0.0, "HSE06+rVV10": 0.0, "rev-vdW-DF2": 0.0, "RPBE": 0.0}, "highest_filled_and_lowest_empty_level_from_the_upper_vacuum_eV": {"r²SCAN+rVV10": [-5.95, -4.04], "HSE06+rVV10": [-6.23, -3.89]}, "about": "This is the lowest form that was found from starts near the plain cut. One whose atoms have hopped to other sites could be lower.", "largest_move_as_the_opening_relaxed_A": 0.17}, "free_atom_moment_muB": {"r²SCAN+rVV10": 1.0, "HSE06+rVV10": 1.0, "rev-vdW-DF2": 1.0, "RPBE": 1.0}, "energies": {"barrier_from_above_eV": {"r²SCAN+rVV10": 14.66, "HSE06+rVV10": 13.96, "rev-vdW-DF2": 14.18, "RPBE": 14.87}, "barrier_from_below_eV": {"r²SCAN+rVV10": 14.15, "HSE06+rVV10": 13.46, "rev-vdW-DF2": 13.69, "RPBE": 14.52}, "binding_energy_eV": {"r²SCAN+rVV10": 2.22, "HSE06+rVV10": 2.15, "rev-vdW-DF2": 1.88, "RPBE": 1.25}, "top_over_the_free_atom_eV": {"r²SCAN+rVV10": 12.45, "HSE06+rVV10": 11.81, "rev-vdW-DF2": 12.3, "RPBE": 13.62}, "deepest_minimum_over_the_solid_metal_eV": {"r²SCAN+rVV10": -1.44}, "top_over_the_solid_metal_eV": {"r²SCAN+rVV10": 13.23}, "deepest_minimum_over_an_adatom_on_the_perfect_sheet_eV": {"r²SCAN+rVV10": -0.52, "HSE06+rVV10": -0.51, "rev-vdW-DF2": -0.5, "RPBE": -0.36}, "top_over_an_adatom_on_the_perfect_sheet_eV": {"r²SCAN+rVV10": 14.14, "HSE06+rVV10": 13.45, "rev-vdW-DF2": 13.68, "RPBE": 14.51}}, "agreement": {"barrier_from_above": "The 4 functionals span 0.91 eV (6% of r²SCAN+rVV10's value), and agree on the sign.", "binding_energy": "The 4 functionals span 0.97 eV (44% of r²SCAN+rVV10's value), and agree on the sign.", "top_over_the_free_atom": "The 4 functionals span 1.81 eV (15% of r²SCAN+rVV10's value), and agree on the sign."}, "rates": {"about": "log₁₀ of the passages a second of an atom at the upper landing, by Arrhenius's law with an assumed, and not calculated, attempt frequency of 10¹³ per second. It leaves out getting away on the far side, and the atom's leaving by easier ways.", "at_100_C": {"r²SCAN+rVV10": -185.0, "HSE06+rVV10": -175.5, "rev-vdW-DF2": -178.5, "RPBE": -187.8, "spread_in_decades": 12.3}, "at_400_C": {"r²SCAN+rVV10": -96.8, "HSE06+rVV10": -91.5, "rev-vdW-DF2": -93.2, "RPBE": -98.3, "spread_in_decades": 6.8}}, "landing_from_above": {"height_A": 3.85, "nearest_neighbours_A": {"O": [2.77], "W": [4.23, 4.24, 4.25]}, "guest_hirshfeld_moment_muB": 0.0, "guest_bader_charge_e": 0.92, "largest_move_of_a_sheet_atom_A": 0.02, "cell_moment_muB": {"r²SCAN+rVV10": 1.0, "HSE06+rVV10": 1.0, "rev-vdW-DF2": 1.0, "RPBE": 1.0}, "about_the_moments": "On the finer k-mesh r²SCAN+rVV10 gives the cell 0.56 μB, so these moments, and the splitting of any levels, come partly from the coarser one.", "highest_filled_and_lowest_empty_level_from_the_upper_vacuum_eV": {"r²SCAN+rVV10": [-3.15, -3.09], "HSE06+rVV10": [-3.2, -2.96]}}, "landing_from_below": {"height_A": -4.44, "nearest_neighbours_A": {"S": [3.38, 3.38, 3.5]}, "guest_hirshfeld_moment_muB": 0.0, "guest_bader_charge_e": 0.92, "largest_move_of_a_sheet_atom_A": 0.03, "cell_moment_muB": {"r²SCAN+rVV10": 1.0, "HSE06+rVV10": 1.0, "rev-vdW-DF2": 1.0, "RPBE": 1.0}, "about_the_moments": "On the finer k-mesh r²SCAN+rVV10 gives the cell 0.56 μB, so these moments, and the splitting of any levels, come partly from the coarser one.", "highest_filled_and_lowest_empty_level_from_the_upper_vacuum_eV": {"r²SCAN+rVV10": [-4.13, -4.07], "HSE06+rVV10": [-4.18, -3.94]}}, "top_of_the_path": {"height_A": -0.2, "nearest_neighbours_A": {"O": [2.34], "W": [2.44, 2.94, 2.95, 3.36, 3.4], "S": [2.73, 3.0, 3.02, 3.17, 3.19, 3.49]}, "guest_hirshfeld_moment_muB": 0.08, "guest_bader_charge_e": 0.62, "sheet_bonds_opened": ["O–W from 2.06 to 4.51 Å", "S–W from 2.41 to 4.94 Å"], "sheet_bonds_made": ["S–W from 4.07 to 2.47 Å", "S–W from 4.02 to 2.44 Å"], "largest_move_of_a_sheet_atom_A": 1.78, "cell_moment_muB": {"r²SCAN+rVV10": 1.0, "HSE06+rVV10": 1.0, "rev-vdW-DF2": 1.0, "RPBE": 1.0}, "highest_filled_and_lowest_empty_level_from_the_upper_vacuum_eV": {"r²SCAN+rVV10": [-5.05, -4.64], "HSE06+rVV10": [-5.35, -4.53]}, "energy_of_bending_the_sheet_alone_eV": 10.24}, "path": {"about": "From above to below, in r²SCAN+rVV10, without the finer mesh. Energies count from the landing from above, and the images' include the smearing's entropy.", "steps": [{"minimum_eV": 0.0, "height_A": 3.85, "nearest_neighbours_A": {"O": [2.77], "W": [4.23, 4.24, 4.25]}}, {"hop": "climbed", "top_eV": 14.72, "images_height_A": [3.85, 3.47, 1.83, -0.2, -1.79, -3.62, -4.17, -4.43, -4.42], "images_eV": [0.0, 4.95, 11.2, 14.72, 12.3, 6.69, 1.05, 0.51, 0.47], "images_cell_moment_muB": [1.0, 1.0, 1.0, 1.0, 1.0, 1.0, 1.0, 1.0, 1.0]}, {"minimum_eV": 0.47, "height_A": -4.42, "nearest_neighbours_A": {"S": [3.4, 3.41, 3.42]}}, {"hop": "not climbed, as it looked far lower than the highest"}, {"minimum_eV": 0.49, "height_A": -4.42, "nearest_neighbours_A": {"S": [3.41, 3.41, 3.43]}}, {"hop": "not climbed, as it looked far lower than the highest"}, {"minimum_eV": 0.49, "height_A": -4.42, "nearest_neighbours_A": {"S": [3.41, 3.41, 3.42]}}, {"hop": "not climbed, as it looked far lower than the highest"}, {"minimum_eV": 0.51, "height_A": -4.44, "nearest_neighbours_A": {"S": [3.38, 3.38, 3.5]}}], "crosses_this_far_from_the_axis_A": 1.1, "higher_paths_tops_eV": [15.61]}, "structures": {"about": "Cartesian positions in Å, from r²SCAN+rVV10, of the guest and of 24 of the sheet's atoms about its way.", "cell": [[14.265, 8.236, 0.0], [-14.265, 8.236, 0.0], [0.0, 0.0, 17.0]], "empty": ["W 3.15 -1.82 -0.02", "W 1.52 0.88 -0.08", "S 3.10 0.01 1.53", "S 3.17 0.01 -1.59", "S -4.74 2.74 1.57", "S -4.76 2.75 -1.55", "W -1.52 0.88 -0.08", "O 0.00 0.00 1.01", "S 0.00 0.00 -1.73", "W -3.16 3.64 0.00", "S -1.55 2.68 1.53", "S -1.60 2.74 -1.59", "W 0.00 3.64 -0.02", "S 1.55 2.68 1.53", "S 1.60 2.74 -1.59", "W -3.15 -1.82 -0.02", "S -1.54 -2.68 1.53", "S -1.57 -2.75 -1.59", "W 0.00 -1.76 -0.08", "S 1.54 -2.68 1.53", "S 1.57 -2.75 -1.59", "W -4.74 0.92 0.00", "S -3.10 0.01 1.53", "S -3.17 0.01 -1.59"], "landing_from_above": ["Cs -0.02 0.01 3.76", "W 3.16 -1.82 -0.03", "W 1.53 0.89 -0.10", "S 3.09 0.00 1.53", "S 3.18 0.01 -1.59", "S -4.75 2.74 1.57", "S -4.76 2.75 -1.55", "W -1.53 0.88 -0.09", "O 0.00 0.00 0.98", "S 0.00 0.00 -1.74", "W -3.17 3.65 0.00", "S -1.55 2.68 1.52", "S -1.60 2.75 -1.59", "W 0.00 3.64 -0.03", "S 1.55 2.68 1.53", "S 1.60 2.75 -1.59", "W -3.15 -1.82 -0.03", "S -1.54 -2.68 1.53", "S -1.58 -2.76 -1.59", "W 0.00 -1.77 -0.10", "S 1.54 -2.68 1.52", "S 1.58 -2.76 -1.59", "W -4.74 0.92 0.00", "S -3.10 0.00 1.52", "S -3.18 0.01 -1.59"], "landing_from_below": ["Cs -1.86 -1.07 -4.48", "W 3.16 -1.82 -0.03", "W 1.54 0.89 -0.08", "S 3.10 0.01 1.53", "S 3.18 0.01 -1.59", "S -4.75 2.75 1.57", "S -4.77 2.75 -1.55", "W -1.52 0.89 -0.08", "O 0.01 0.00 0.99", "S 0.01 0.01 -1.73", "W -3.17 3.65 0.00", "S -1.55 2.68 1.53", "S -1.60 2.75 -1.59", "W 0.01 3.64 -0.03", "S 1.56 2.68 1.53", "S 1.60 2.75 -1.59", "W -3.16 -1.82 -0.02", "S -1.54 -2.69 1.53", "S -1.57 -2.77 -1.57", "W 0.01 -1.76 -0.08", "S 1.55 -2.68 1.53", "S 1.58 -2.76 -1.59", "W -4.75 0.93 0.01", "S -3.10 0.01 1.53", "S -3.19 0.02 -1.57"], "top_of_the_path": ["Cs -0.98 0.54 -0.30", "W 3.40 -1.96 -0.08", "W 1.96 0.66 -0.22", "S 3.37 -0.13 1.51", "S 3.58 -0.14 -1.70", "S -4.72 2.73 1.56", "S -4.76 2.75 -1.48", "W -3.07 1.77 -0.01", "O 0.76 -0.43 0.92", "S 0.82 -0.47 -2.08", "W -3.22 4.21 0.04", "S -1.69 3.03 1.55", "S -1.76 3.15 -1.59", "W -0.03 3.79 -0.03", "S 1.49 2.51 1.42", "S 1.53 2.66 -1.60", "W -3.31 -1.87 -0.03", "S -1.44 -2.54 1.41", "S -1.55 -2.65 -1.60", "W 0.42 -2.04 -0.22", "S 1.80 -2.85 1.51", "S 1.92 -3.02 -1.71", "W -5.27 0.69 0.04", "S -3.48 -0.06 1.55", "S -3.63 -0.05 -1.59"]}, "run_times": ["relaxation with r²SCAN+rVV10 in our DFT code (3 atoms): 5 s on 8 vCPUs (AMD EPYC).", "starting structures, relaxed by the learned potential PET-MAD-S 1.6 (81 atoms): 51 s on 4 vCPUs (AMD EPYC).", "r²SCAN+rVV10 relaxations in our DFT code, with searches for lower electronic states, 14 runs (81 to 82 atoms): 87 to 3,483 s each on 16 vCPUs (AMD EPYC, AMD EPYC 9755, Intel Xeon).", "a search for resting places and paths, by the learned potential PET-MAD-S 1.6 (82 atoms): 1,283 s on 8 vCPUs (AMD EPYC).", "r²SCAN+rVV10 climbing elastic band in our DFT code, with a search for lower electronic states at its top, 2 runs (82 atoms): 3,210 to 4,554 s each on 16 vCPUs (AMD EPYC 9755, Intel Xeon).", "single points in our DFT code, with searches for lower electronic states, by r²SCAN+rVV10, rev-vdW-DF2, RPBE, 5 runs (1 to 82 atoms): 75 to 11,086 s each on 16 vCPUs (AMD EPYC, AMD EPYC 9755, Intel Xeon).", "HSE06+rVV10 single point in our DFT code, started from r²SCAN+rVV10's, with searches for lower electronic states, 4 runs (1 to 82 atoms): 16 to 172 s each on one H100.", "single points in our DFT code, with searches for lower electronic states, by r²SCAN+rVV10 (81 atoms): 803 s on 16 vCPUs (Intel Xeon).", "HSE06+rVV10 single point in our DFT code, started from r²SCAN+rVV10's, with searches for lower electronic states (81 atoms): 33 s on one H200.", "r²SCAN+rVV10 relaxation of the solid metal in our DFT code (1 atoms): 62 s on 8 vCPUs (Intel Xeon)."]}